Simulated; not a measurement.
{"material": "amorphous SiO₂/largely crystalline HfO₂ with an oxide layer of 50% Ce and 50% Nb", "family": "dipole layers between amorphous silica and largely crystalline hafnia", "design": {"dopant": "Nb", "codopant": "Ce", "share": 50}, "added_cations_1e14_per_cm2": {"Ce": 3.63, "Nb": 3.63}, "method": "Learned potentials made this structure. NEP89 quenched the two films, and PET-MAD relaxed them, and then, with every mass set to 25 u, melted the middle of the stack at 5000 K, held it at 3200 K for 4.5 ps, cooled it to 1400 K in 9 ps and then to 100 K, and relaxed it. r²SCAN at 500 eV (PAW, Γ point, dipole correction) then relaxed it for up to 12 steps, towards 0.12 eV/Å. Atoms tagged 0 stayed where the potentials put them, and those tagged 2 moved as one body. The undoped stacks' and crystalline oxides' values were calculated beforehand in the DFT code, with the same PAW files. A threshold shift is the vacuum step of a blank, which is the same stack with a layer of HfO₂, less this stack's.", "check_against_measurements": "This method missed its check: for six elements, differences between mean shifts were 0.32 V off, where 0.25 was allowed and predicting no change gives 0.44. That supports a large change's direction, and not its size. The other quantities are unchecked. No measured shift was compared for Ce. No measured shift was compared for Nb.", "limits": "There is no silicon channel, gate metal or fixed charge, and the layer was put at the interface by hand. The potentials have no explicit long-range electrostatics. PET-MAD's energies favour large dipoles more than r²SCAN's do, so it probably exaggerates differences between layers. The slab's free faces can set its gap. The melt's height is fixed by an assumed volume for each oxide, which the added thickness mostly repeats.", "note": "This is one small glass. Its step scatters from glass to glass by 0.6 to 1.2 V, depending on the layer, so only the mean of many is a prediction. A state's shares are as the DFT code divides it among the atoms, and another division would give other shares.", "zero_of_the_shifts": "The blank only adds HfO₂ to HfO₂, which should shift nothing, yet its vacuum step lies 0.26 ± 0.05 V from that of the stack with no layer, for an unknown cause. So the zero of these shifts is unsure by about that much, and those from the blank were mostly more negative than the measured ones.", "threshold_shift_of_all_cells_V": {"mean": -0.477, "standard_error": 0.052, "cells": 123, "mean_from_the_stack_with_no_layer": -0.204}, "r2SCAN": {"vacuum_step_hafnia_less_silica_eV": -1.019, "slab_gap_eV": 1.715, "highest_filled_state_shares": {"O": 0.95, "Si": 0.0, "Hf": 0.03, "Ce": 0.02, "Nb": 0.0}, "lowest_empty_state_shares": {"O": 0.03, "Si": 0.0, "Hf": 0.0, "Ce": 0.97, "Nb": 0.0}, "threshold_shift_V": -0.126, "largest_force_left_eV_per_angstrom": 0.073, "dopants": {"Ce": {"effective_coordination_number": 4.67, "oxygen_bond_angstrom": 2.223, "share_of_its_oxygens_on_Si": 0.32, "share_of_its_oxygens_on_Hf": 0.32}, "Nb": {"effective_coordination_number": 5.27, "oxygen_bond_angstrom": 1.956, "share_of_its_oxygens_on_Si": 0.2, "share_of_its_oxygens_on_Hf": 0.5}}, "Si_O_Si_bridges": 43, "oxygens_on_one_Si": 10, "O_O_bonds": 0}, "structure_from_the_learned_potentials": {"cell_angstrom": [10.5, 10.5, 30.0], "elements": "O O O O O O O O O Si O O Si Si O Si Si Si O O O O O O O Si O O O O O Si O O O O O O O O O O Si Si Si O Si O O O Si O O O Si Si O O Si Si Si O Si O Si Si O O Si O Si Si O Hf O O Hf Hf Hf O O Hf Hf O O O O Hf O O O O Hf Hf Hf Hf Hf O O O O Hf Hf O O O Hf O Hf O O O Hf Hf O O Hf O O Hf O Hf O O O Hf Hf O O O O O O Hf O O O O O O O O O O O O Ce O Nb O Ce O O O O O O O Ce Nb O O O O Ce Nb O O Nb O", "tags": "01101110110101000101001000100111001000011100110111111101000100000100111121112212122111121122111111222112222212221121222222121221111122122212111111111111111111111111111111", "positions_angstrom": [[2.528, 2.356, 8.024], [1.945, 7.907, 11.516], [9.217, 0.478, 10.551], [9.384, 2.866, 5.751], [4.834, 2.849, 13.172], [0.513, 3.184, 14.329], [2.335, 2.726, 12.332], [5.701, 1.542, 8.409], [4.368, 2.149, 10.641], [2.238, 8.469, 9.975], [9.777, 0.232, 6.021], [0.462, 9.406, 13.314], [1.121, 2.605, 8.798], [10.398, 3.658, 15.778], [4.651, 5.591, 5.481], [5.046, 5.304, 8.636], [5.757, 1.38, 6.796], [10.443, 0.198, 9.552], [10.267, 6.33, 7.837], [9.046, 2.768, 11.864], [6.161, 8.542, 8.139], [0.676, 4.146, 8.641], [5.565, 9.293, 13.162], [8.3, 8.687, 6.469], [2.06, 7.514, 8.622], [2.782, 2.344, 6.405], [3.679, 0.498, 12.416], [6.246, 7.569, 5.696], [6.214, 5.723, 7.604], [1.18, 7.278, 14.336], [1.164, 9.663, 9.813], [9.524, 4.323, 11.666], [2.756, 3.814, 5.717], [6.211, 10.37, 6.322], [7.075, 2.178, 10.419], [10.495, 1.789, 7.956], [9.468, 9.701, 8.475], [2.093, 6.323, 6.312], [4.251, 1.66, 6.183], [3.803, 8.924, 9.764], [0.888, 1.612, 10.043], [6.234, 8.94, 10.627], [6.706, 8.83, 6.642], [8.045, 3.649, 6.338], [4.173, 10.006, 13.587], [7.239, 7.443, 17.737], [3.29, 5.213, 6.3], [3.081, 8.838, 13.719], [2.7, 4.676, 14.031], [4.974, 6.64, 9.597], [3.812, 2.085, 12.164], [5.575, 4.049, 9.461], [7.412, 0.388, 12.241], [8.566, 5.242, 12.616], [1.117, 7.121, 7.351], [8.212, 1.474, 11.307], [1.428, 1.684, 5.756], [7.371, 4.934, 5.509], [9.78, 4.975, 8.603], [1.564, 3.835, 13.238], [6.162, 5.963, 5.998], [6.855, 2.518, 6.361], [9.676, 9.382, 6.905], [8.59, 4.231, 7.778], [10.389, 1.69, 6.325], [5.282, 8.259, 9.498], [3.717, 4.89, 7.83], [0.492, 8.458, 6.659], [6.747, 9.408, 12.087], [9.317, 4.974, 10.166], [5.654, 2.462, 9.736], [1.662, 8.312, 13.13], [3.529, 9.026, 24.519], [3.518, 4.149, 19.222], [7.009, 2.803, 20.577], [3.605, 10.486, 17.401], [1.78, 2.625, 24.088], [1.78, 7.874, 24.086], [7.176, 9.397, 19.157], [7.031, 6.585, 24.455], [10.444, 2.79, 20.462], [3.529, 5.21, 22.988], [5.28, 7.873, 24.087], [7.456, 9.971, 17.073], [3.582, 2.777, 16.22], [8.119, 2.735, 18.29], [5.76, 0.442, 18.703], [0.033, 10.461, 22.988], [4.394, 0.365, 14.914], [5.276, 8.437, 18.879], [0.027, 3.776, 24.512], [5.278, 9.341, 22.699], [8.758, 1.768, 20.353], [5.302, 1.578, 20.327], [5.272, 6.937, 20.46], [0.034, 9.698, 18.915], [3.305, 9.325, 19.117], [5.117, 5.692, 18.867], [0.03, 6.586, 24.455], [3.531, 1.336, 24.461], [1.78, 4.09, 22.697], [5.464, 0.048, 16.579], [1.64, 1.774, 20.426], [8.782, 9.344, 22.695], [1.782, 1.363, 22.507], [8.783, 6.615, 22.501], [8.78, 2.623, 24.081], [0.031, 9.028, 24.512], [6.878, 4.18, 18.927], [7.027, 3.774, 24.508], [5.276, 1.362, 22.501], [7.031, 1.334, 24.452], [8.664, 6.658, 20.387], [1.862, 6.636, 20.357], [5.28, 6.612, 22.503], [7.774, 8.206, 12.534], [5.278, 2.624, 24.082], [8.779, 4.093, 22.694], [8.785, 1.365, 22.499], [0.029, 5.209, 22.986], [1.782, 6.612, 22.503], [7.03, 10.458, 22.986], [0.0, 0.202, 20.818], [3.53, 3.777, 24.514], [8.868, 0.45, 18.76], [7.029, 5.21, 22.986], [3.53, 10.459, 22.992], [0.014, 5.913, 20.84], [6.992, 5.413, 20.744], [9.06, 4.577, 15.806], [3.515, 5.378, 20.893], [3.701, 0.125, 20.714], [1.783, 9.338, 22.695], [8.781, 7.876, 24.083], [3.497, 2.721, 20.699], [3.53, 6.585, 24.458], [0.03, 1.335, 24.458], [5.277, 4.091, 22.692], [7.005, 7.953, 20.664], [7.03, 9.026, 24.512], [2.088, 2.827, 18.616], [2.152, 5.593, 18.688], [8.94, 0.432, 15.204], [3.52, 7.902, 20.641], [9.115, 8.375, 19.435], [10.189, 2.261, 16.605], [1.937, 6.42, 16.401], [1.731, 0.374, 18.953], [5.271, 7.059, 17.163], [5.941, 5.837, 13.744], [9.874, 9.052, 15.146], [5.459, 8.525, 16.077], [4.136, 5.832, 16.116], [1.101, 4.509, 16.454], [5.179, 3.073, 18.788], [0.551, 4.553, 12.152], [7.101, 0.194, 20.826], [1.446, 8.326, 19.331], [4.697, 4.05, 14.907], [7.538, 6.554, 13.454], [10.11, 7.129, 16.81], [3.354, 7.713, 17.536], [8.199, 7.158, 15.074], [8.667, 5.426, 18.71], [2.087, 1.517, 16.904], [8.479, 6.143, 16.909], [6.662, 1.753, 16.194], [6.618, 5.209, 16.846], [8.318, 1.257, 16.846], [0.368, 9.917, 16.905]]}, "structure_after_r2SCAN": {"cell_angstrom": [10.5, 10.5, 30.0], "elements": "O O O O O O O O O Si O O Si Si O Si Si Si O O O O O O O Si O O O O O Si O O O O O O O O O O Si Si Si O Si O O O Si O O O Si Si O O Si Si Si O Si O Si Si O O Si O Si Si O Hf O O Hf Hf Hf O O Hf Hf O O O O Hf O O O O Hf Hf Hf Hf Hf O O O O Hf Hf O O O Hf O Hf O O O Hf Hf O O Hf O O Hf O Hf O O O Hf Hf O O O O O O Hf O O O O O O O O O O O O Ce O Nb O Ce O O O O O O O Ce Nb O O O O Ce Nb O O Nb O", "tags": "01101110110101000101001000100111001000011100110111111101000100000100111121112212122111121122111111222112222212221121222222121221111122122212111111111111111111111111111111", "positions_angstrom": [[2.528, 2.356, 8.024], [2.035, 7.81, 11.406], [9.196, 0.467, 10.532], [9.384, 2.866, 5.751], [4.913, 2.617, 13.073], [0.548, 2.978, 14.173], [2.371, 2.364, 12.36], [5.701, 1.542, 8.409], [4.32, 2.073, 10.56], [2.262, 8.485, 9.923], [9.777, 0.232, 6.021], [0.674, 9.352, 13.183], [1.121, 2.605, 8.798], [10.506, 3.361, 15.666], [4.651, 5.591, 5.481], [5.046, 5.304, 8.636], [5.757, 1.38, 6.796], [10.441, 0.194, 9.555], [10.267, 6.33, 7.837], [9.032, 2.734, 11.848], [6.161, 8.542, 8.139], [0.676, 4.146, 8.641], [5.757, 9.161, 13.239], [8.3, 8.687, 6.469], [2.06, 7.514, 8.622], [2.782, 2.344, 6.405], [3.885, 0.246, 12.291], [6.246, 7.569, 5.696], [6.214, 5.723, 7.604], [1.215, 7.124, 14.128], [1.168, 9.666, 9.81], [9.598, 4.241, 11.612], [2.756, 3.814, 5.717], [6.211, 10.37, 6.322], [7.042, 2.168, 10.438], [10.495, 1.789, 7.956], [9.468, 9.701, 8.475], [2.093, 6.323, 6.312], [4.251, 1.66, 6.183], [3.806, 8.972, 9.67], [0.874, 1.615, 10.042], [6.182, 8.946, 10.634], [6.706, 8.83, 6.642], [8.045, 3.649, 6.338], [4.291, 9.805, 13.534], [7.375, 7.163, 17.497], [3.29, 5.213, 6.3], [3.24, 8.593, 13.619], [2.745, 4.489, 13.823], [4.961, 6.65, 9.584], [3.873, 1.849, 12.093], [5.551, 4.047, 9.478], [7.411, 0.367, 12.234], [8.765, 5.208, 12.617], [1.117, 7.121, 7.351], [8.193, 1.455, 11.293], [1.428, 1.684, 5.756], [7.371, 4.934, 5.509], [9.78, 4.975, 8.603], [1.615, 3.591, 13.097], [6.162, 5.963, 5.998], [6.855, 2.518, 6.361], [9.676, 9.382, 6.905], [8.59, 4.231, 7.778], [10.389, 1.69, 6.325], [5.267, 8.268, 9.478], [3.717, 4.89, 7.83], [0.492, 8.458, 6.659], [6.828, 9.363, 12.048], [9.311, 4.949, 10.158], [5.636, 2.454, 9.729], [1.789, 8.18, 13.005], [3.754, 8.54, 24.254], [3.76, 3.699, 18.867], [7.228, 2.317, 20.455], [3.937, 10.297, 17.348], [2.005, 2.14, 23.824], [2.006, 7.389, 23.821], [7.412, 8.927, 18.875], [7.257, 6.1, 24.19], [10.667, 2.317, 20.264], [3.754, 4.725, 22.723], [5.505, 7.388, 23.822], [7.735, 9.623, 16.704], [3.79, 2.711, 16.18], [8.422, 2.322, 18.208], [6.132, 0.04, 18.44], [0.259, 9.975, 22.723], [4.355, 0.189, 14.874], [5.44, 8.037, 18.656], [0.253, 3.29, 24.247], [5.504, 8.855, 22.434], [9.004, 1.264, 20.136], [5.51, 1.094, 20.093], [5.465, 6.472, 20.183], [0.242, 9.256, 18.638], [3.462, 8.898, 18.876], [5.441, 5.246, 18.537], [0.256, 6.101, 24.19], [3.756, 0.85, 24.196], [2.006, 3.604, 22.432], [5.726, -0.194, 16.379], [1.866, 1.325, 20.166], [9.008, 8.859, 22.43], [2.007, 0.878, 22.242], [9.008, 6.13, 22.236], [9.005, 2.138, 23.816], [0.256, 8.542, 24.248], [7.128, 3.66, 18.925], [7.252, 3.288, 24.243], [5.502, 0.876, 22.236], [7.256, 0.849, 24.187], [8.884, 6.214, 20.122], [2.085, 6.165, 20.093], [5.505, 6.127, 22.238], [7.937, 8.186, 12.333], [5.504, 2.139, 23.817], [9.005, 3.607, 22.429], [9.011, 0.879, 22.234], [0.255, 4.724, 22.722], [2.008, 6.126, 22.238], [7.256, 9.972, 22.721], [0.211, -0.267, 20.546], [3.755, 3.291, 24.249], [9.082, -0.011, 18.493], [7.254, 4.724, 22.721], [3.755, 9.973, 22.727], [0.226, 5.44, 20.533], [7.224, 4.947, 20.57], [9.088, 4.158, 15.71], [3.765, 4.902, 20.586], [3.929, -0.321, 20.467], [2.008, 8.853, 22.43], [9.007, 7.391, 23.818], [3.727, 2.268, 20.384], [3.755, 6.099, 24.193], [0.256, 0.849, 24.193], [5.503, 3.605, 22.427], [7.208, 7.468, 20.364], [7.256, 8.54, 24.247], [2.249, 2.425, 18.377], [2.463, 5.23, 18.386], [9.203, 0.303, 14.965], [3.709, 7.449, 20.368], [9.33, 7.926, 19.172], [10.442, 1.948, 16.482], [1.975, 6.225, 16.212], [1.92, -0.06, 18.669], [5.418, 6.83, 16.884], [5.954, 5.76, 13.291], [9.946, 8.842, 14.885], [5.599, 8.301, 15.836], [4.122, 5.654, 15.885], [1.153, 4.311, 16.28], [5.46, 2.61, 18.574], [0.674, 4.32, 11.961], [7.332, -0.302, 20.582], [1.605, 7.849, 19.076], [4.795, 4.035, 14.644], [7.566, 6.504, 13.192], [10.131, 6.794, 16.504], [3.48, 7.52, 17.266], [8.262, 7.008, 14.815], [8.634, 5.08, 18.389], [2.416, 1.205, 16.623], [8.502, 5.844, 16.574], [6.908, 1.479, 16.042], [6.611, 5.306, 16.05], [8.569, 0.941, 16.664], [0.559, 9.458, 16.626]]}, "run_times": ["melt and quench of 2 cells with the learned potential PET-MAD, 64 runs (170 atoms): 2,594 to 6,460 s each on 4 vCPUs (AMD EPYC, Intel Xeon).", "r²SCAN relaxation, 128 runs (170 atoms): 470 to 13,228 s each on 16 vCPUs (AMD EPYC, Intel Xeon).", "HSE06 single point, 4 runs (170 atoms): 803 to 1,091 s each on 16 vCPUs (AMD EPYC)."]}